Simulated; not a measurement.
{"formula": "BaNiRhGe2", "space_group": "I-4m2", "property": "orbital make-up of the electronic states", "method": {"name": "r²SCAN, with Löwdin's projections of the states", "program": "our DFT code", "known_error": "In our tests on 61 crystals, our DFT code and VASP agreed within 0.05 eV on a centre and 1 point on a share nine times in ten, but another choice of orbitals often changes a share by 10 to 60% of itself, and typically moves a centre by 0.1 eV, or by 0.3 for an early metal's d and 0.7 for a metal's p."}, "notes": ["Our DFT code projects the states on free atoms' orbitals, made orthogonal by Löwdin's method, and our own script averages over energy, so counts and shares are approximate.", "A shell's centre is the mean energy of the middle 80% of its filled states, over all its element's atoms, and its marks are the means around their 10% and 90% points. Its count includes its share of the bonds, so a formally empty shell has one too.", "Energies are from the Fermi level, and states are counted down to −12 eV, or −17 for Ba 5p, Ge 4s and Ge 4p. A shell may have gaps between its marks, so its centre is a mean and needn't be a level. Weight in a distant band can pull a mark far out, and the centre too.", "Densities of states are of both spins, and are converged to about 5%, except beside narrow peaks and in dips. Those at the Fermi level are averaged over about 0.1 eV, so beside a steep edge they take in its tail.", "The rest of the states lies in shells that aren't named, such as most elements' outer s, or in no orbital, as between the atoms. Most metals' empty p shells aren't projected on, so their neighbours' counts and shares take in part of that weight.", "The empty d shell of Ba is projected on for the shares, and not for the counts.", "The d shell of Ba is wide enough to take in part of the neighbours' states, so its weight at the Fermi level can be too high.", "These states are calculated without spin–orbit coupling, which would split Ba 5p."], "caution": "The crystal's structure or ground state is in some doubt; see the notes after the results.", "structure": {"cell": {"a": 4.029, "c": 12.899}, "sites": [["Ba", "2a", 0, 0, 0], ["Ni", "2c", 0, 0.5, 0.25], ["Rh", "2d", 0, 0.5, 0.75], ["Ge", "4e", 0, 0, 0.35]], "relaxed_in": "r²SCAN", "starting_structure": "a calculated one from the Alexandria database"}, "values": {"filled_shells": {"Ba 5p": {"electrons_per_atom": 6.0, "centre_eV": -14.04, "lower_mark_eV": -14.4, "upper_mark_eV": -13.3}, "Ni 3d": {"electrons_per_atom": 8.9, "centre_eV": -2.24, "lower_mark_eV": -3.6, "upper_mark_eV": -1.4}, "Rh 4d": {"electrons_per_atom": 8.4, "centre_eV": -3.21, "lower_mark_eV": -5.1, "upper_mark_eV": -1.5}, "Ge 4s": {"electrons_per_atom": 1.6, "centre_eV": -8.96, "lower_mark_eV": -10.1, "upper_mark_eV": -4.2}, "Ge 4p": {"electrons_per_atom": 3.2, "centre_eV": -3.16, "lower_mark_eV": -5.4, "upper_mark_eV": -0.9}}, "states_at_the_fermi_level_per_eV_per_atom": 0.62, "mean_states_per_eV_per_atom_in_ranges_from_the_fermi_level": {"−1.5 to 0 eV": 0.43, "−0.3 to 0 eV": 0.43, "0 to 0.3 eV": 0.78, "0 to 1.5 eV": 0.63}, "shares_at_the_fermi_level_percent": {"Ge 4p": 29, "Ni 3d": 25, "Rh 4d": 23, "Ba 5d": 14, "Ge 4s": 2, "the rest": 7}, "states_at_the_fermi_level_per_eV_per_atom_of_its_element": {"Ba 5d": 0.43, "Ni 3d": 0.79, "Rh 4d": 0.7, "Ge 4s": 0.031, "Ge 4p": 0.45}}, "ground_state": {"method": "r²SCAN", "program": "our DFT code", "energy_above_hull_meV_per_atom": 60, "magnetic_order": "ferromagnetic", "kind_of_order_is_decided_in_this_method": false}, "notes_on_the_results": {"notes": ["Within 1.5 eV of the Fermi level the density of states, per eV and atom and averaged over about 0.1 eV, is highest (1.19) at the lower end of that range. Within 1.5 eV of the Fermi level it is lowest (0.26) at −0.50 eV.", "The remaining notes are on the crystal's structure and ground state.", "The magnetic order is undecided, since the lowest states are too close to rank with confidence. DFT often gives a metal weak moments that the real one lacks, so this one's may not be real."]}, "run_times": {"this_property": ["Our DFT code, r²SCAN single point with density of states, 4 runs (5 atoms, 17×17×17 k-mesh for the density of states, spin-polarised): from 53 s (9×9×9 k-mesh) to 3.3 min (14×14×14 k-mesh) on 16 vCPUs (AMD EPYC), summing to 8.4 min.", "Of these, the runs added for the analysis of the shells (methods run: r²SCAN) used 67 vCPU-minutes.", "Of these, the runs added for the analysis of the Fermi level (methods run: r²SCAN) used 67 vCPU-minutes.", "A calculation may also rest on runs that weren't added for it."]}}